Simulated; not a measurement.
{"series": "A free film of monoclinic (P2₁/c) ZrO2 with (001) faces, 6 layers of cations thick, at its crystal's own lattice, with n × (O replaced by NH) on each face of the cell", "what_changes": "the number n", "about": "These values are gathered from the members' own records, and the series may have further members that aren't given here. A pair of members is compared in the methods that have both. The methods disagree on it if two put it in opposite orders, each by more than any stated margin, and it's otherwise too close to tell if one is within that margin. Signs are counted likewise. A percentage is null where the mean size is within the margin. Agreement between methods doesn't show that they're right.", "quantities": [{"quantity": "the mean surface energy of its two faces, against free NH3 and H2O at 0 K, in J/m²", "methods_and_checks": ["Single points, in VASP unless another code is named, on r²SCAN+rVV10 structures that the learned potential PET-MAD searched, at 0 K with static nuclei. One-shot HSE06 is HSE06's energy and levels on r²SCAN+rVV10's orbitals, without self-consistency. It hasn't been checked against measurements. A search with twice the effort, from another seed, found a lower form, by over 0.02 J/m², in 3 of 34 films with an ending or moved ions that keep their phase. The largest gain was 0.09 J/m², or 8% of their mean surface energy. The records give the forms so found, but a film with no such start may have missed as much."], "members": [{"member": "n = 1", "r²SCAN+rVV10": 2.496, "r²SCAN": 2.272, "PBEsol": 2.196, "LDA": 2.474, "one-shot HSE06": 2.13, "HSE06": 2.134}, {"member": "n = 2", "r²SCAN+rVV10": 3.079, "r²SCAN": 2.88, "PBEsol": 2.667, "LDA": 2.93, "one-shot HSE06": 2.648, "HSE06": 2.651}], "agreement": {"margin": 0.02, "all methods": {"on_each_member's_sign": {"agree": 2, "disagree": 0}, "on_each_pair's_order": {"agree": 1, "disagree": 0}}, "r²SCAN against r²SCAN+rVV10": {"on_each_member's_sign": {"agree": 2, "disagree": 0}, "on_each_pair's_order": {"agree": 1, "disagree": 0}, "mean_difference": -0.212, "mean_absolute_difference_as_percent_of_the_mean_size": 7.6, "mean_absolute_difference_in_changes_between_members_as_percent_of_their_mean_size": 4.3}, "PBEsol against r²SCAN+rVV10": {"on_each_member's_sign": {"agree": 2, "disagree": 0}, "on_each_pair's_order": {"agree": 1, "disagree": 0}, "mean_difference": -0.356, "mean_absolute_difference_as_percent_of_the_mean_size": 12.8, "mean_absolute_difference_in_changes_between_members_as_percent_of_their_mean_size": 19.2}, "LDA against r²SCAN+rVV10": {"on_each_member's_sign": {"agree": 2, "disagree": 0}, "on_each_pair's_order": {"agree": 1, "disagree": 0}, "mean_difference": -0.0855, "mean_absolute_difference_as_percent_of_the_mean_size": 3.1, "mean_absolute_difference_in_changes_between_members_as_percent_of_their_mean_size": 21.8}, "one-shot HSE06 against r²SCAN+rVV10": {"on_each_member's_sign": {"agree": 2, "disagree": 0}, "on_each_pair's_order": {"agree": 1, "disagree": 0}, "mean_difference": -0.399, "mean_absolute_difference_as_percent_of_the_mean_size": 14.3, "mean_absolute_difference_in_changes_between_members_as_percent_of_their_mean_size": 11.1}, "HSE06 against r²SCAN+rVV10": {"on_each_member's_sign": {"agree": 2, "disagree": 0}, "on_each_pair's_order": {"agree": 1, "disagree": 0}, "mean_difference": -0.395, "mean_absolute_difference_as_percent_of_the_mean_size": 14.2, "mean_absolute_difference_in_changes_between_members_as_percent_of_their_mean_size": 11.3}}}, {"quantity": "the film's energy over the compound's usual crystal, against free NH3 and H2O at 0 K, in meV per cation", "methods_and_checks": ["Single points, in VASP unless another code is named, on r²SCAN+rVV10 structures that the learned potential PET-MAD searched, at 0 K with static nuclei. One-shot HSE06 is HSE06's energy and levels on r²SCAN+rVV10's orbitals, without self-consistency. It hasn't been checked against measurements. A search with twice the effort, from another seed, found a lower form, by over 0.02 J/m², in 3 of 34 films with an ending or moved ions that keep their phase. The largest gain was 0.09 J/m², or 8% of their mean surface energy. The records give the forms so found, but a film with no such start may have missed as much."], "members": [{"member": "n = 1", "r²SCAN+rVV10": 697.1, "r²SCAN": 634.6, "PBEsol": 613.2, "LDA": 691.0, "one-shot HSE06": 595.0, "HSE06": 595.8}, {"member": "n = 2", "r²SCAN+rVV10": 859.9, "r²SCAN": 804.3, "PBEsol": 744.9, "LDA": 818.3, "one-shot HSE06": 739.4, "HSE06": 740.3}], "agreement": {"margin": 3.0, "all methods": {"on_each_member's_sign": {"agree": 2, "disagree": 0}, "on_each_pair's_order": {"agree": 1, "disagree": 0}}, "r²SCAN against r²SCAN+rVV10": {"on_each_member's_sign": {"agree": 2, "disagree": 0}, "on_each_pair's_order": {"agree": 1, "disagree": 0}, "mean_difference": -59.1, "mean_absolute_difference_as_percent_of_the_mean_size": 7.6, "mean_absolute_difference_in_changes_between_members_as_percent_of_their_mean_size": 4.2}, "PBEsol against r²SCAN+rVV10": {"on_each_member's_sign": {"agree": 2, "disagree": 0}, "on_each_pair's_order": {"agree": 1, "disagree": 0}, "mean_difference": -99.4, "mean_absolute_difference_as_percent_of_the_mean_size": 12.8, "mean_absolute_difference_in_changes_between_members_as_percent_of_their_mean_size": 19.1}, "LDA against r²SCAN+rVV10": {"on_each_member's_sign": {"agree": 2, "disagree": 0}, "on_each_pair's_order": {"agree": 1, "disagree": 0}, "mean_difference": -23.9, "mean_absolute_difference_as_percent_of_the_mean_size": 3.1, "mean_absolute_difference_in_changes_between_members_as_percent_of_their_mean_size": 21.8}, "one-shot HSE06 against r²SCAN+rVV10": {"on_each_member's_sign": {"agree": 2, "disagree": 0}, "on_each_pair's_order": {"agree": 1, "disagree": 0}, "mean_difference": -111.0, "mean_absolute_difference_as_percent_of_the_mean_size": 14.3, "mean_absolute_difference_in_changes_between_members_as_percent_of_their_mean_size": 11.3}, "HSE06 against r²SCAN+rVV10": {"on_each_member's_sign": {"agree": 2, "disagree": 0}, "on_each_pair's_order": {"agree": 1, "disagree": 0}, "mean_difference": -110.0, "mean_absolute_difference_as_percent_of_the_mean_size": 14.2, "mean_absolute_difference_in_changes_between_members_as_percent_of_their_mean_size": 11.2}}}, {"quantity": "the film's gap, in eV", "methods_and_checks": ["Single points, in VASP unless another code is named, on r²SCAN+rVV10 structures that the learned potential PET-MAD searched, at 0 K with static nuclei. One-shot HSE06 is HSE06's energy and levels on r²SCAN+rVV10's orbitals, without self-consistency. The crystals' ionisation energies in HSE06, one-shot or self-consistent, against 9 from photoemission on oxides and GaN: 7% off on average (our mark is 10%), and 3 are too large in size; the changes between them are 71% off (mark 50%), and 24 of 27 go the right way. This missed our marks. A search with twice the effort, from another seed, found a lower form, by over 0.02 J/m², in 3 of 34 films with an ending or moved ions that keep their phase. The largest gain was 0.09 J/m², or 8% of their mean surface energy. The records give the forms so found, but a film with no such start may have missed as much. With hydrogen on the faces, the levels depend on which of several nearly tied arrangements is lowest. In 33 of our first 94 watered films with several forms, those within 0.1 eV of each other differed by over 0.5 eV in the vacuum's step, and by up to 1.9 eV, or 30% of an ionisation energy. One-shot gaps are wider than self-consistent ones by 10% in TiO2, 32% in CeO2, and within 5% of them in our other compounds that had both."], "members": [{"member": "n = 1", "r²SCAN+rVV10": 3.09, "one-shot HSE06": 4.07, "HSE06": 3.98}, {"member": "n = 2", "r²SCAN+rVV10": 3.51, "one-shot HSE06": 4.48, "HSE06": 4.4}], "agreement": {"margin": 0.05, "all methods": {"on_each_member's_sign": {"agree": 2, "disagree": 0}, "on_each_pair's_order": {"agree": 1, "disagree": 0}}, "one-shot HSE06 against r²SCAN+rVV10": {"on_each_member's_sign": {"agree": 2, "disagree": 0}, "on_each_pair's_order": {"agree": 1, "disagree": 0}, "mean_difference": 0.975, "mean_absolute_difference_as_percent_of_the_mean_size": 29.5, "mean_absolute_difference_in_changes_between_members_as_percent_of_their_mean_size": 2.4}, "HSE06 against r²SCAN+rVV10": {"on_each_member's_sign": {"agree": 2, "disagree": 0}, "on_each_pair's_order": {"agree": 1, "disagree": 0}, "mean_difference": 0.89, "mean_absolute_difference_as_percent_of_the_mean_size": 27.0, "mean_absolute_difference_in_changes_between_members_as_percent_of_their_mean_size": 0.0}}}, {"quantity": "the crystal's ionisation energy through the film's faces, as their mean, in eV", "methods_and_checks": ["Single points, in VASP unless another code is named, on r²SCAN+rVV10 structures that the learned potential PET-MAD searched, at 0 K with static nuclei. One-shot HSE06 is HSE06's energy and levels on r²SCAN+rVV10's orbitals, without self-consistency. The crystals' ionisation energies in HSE06, one-shot or self-consistent, against 9 from photoemission on oxides and GaN: 7% off on average (our mark is 10%), and 3 are too large in size; the changes between them are 71% off (mark 50%), and 24 of 27 go the right way. This missed our marks. A search with twice the effort, from another seed, found a lower form, by over 0.02 J/m², in 3 of 34 films with an ending or moved ions that keep their phase. The largest gain was 0.09 J/m², or 8% of their mean surface energy. The records give the forms so found, but a film with no such start may have missed as much. With hydrogen on the faces, the levels depend on which of several nearly tied arrangements is lowest. In 33 of our first 94 watered films with several forms, those within 0.1 eV of each other differed by over 0.5 eV in the vacuum's step, and by up to 1.9 eV, or 30% of an ionisation energy. One-shot gaps are wider than self-consistent ones by 10% in TiO2, 32% in CeO2, and within 5% of them in our other compounds that had both."], "members": [{"member": "n = 1", "r²SCAN+rVV10": 6.65, "one-shot HSE06": 7.38, "HSE06": 7.36}, {"member": "n = 2", "r²SCAN+rVV10": 5.9, "one-shot HSE06": 6.63, "HSE06": 6.53}], "agreement": {"margin": 0.05, "all methods": {"on_each_member's_sign": {"agree": 2, "disagree": 0}, "on_each_pair's_order": {"agree": 1, "disagree": 0}}, "one-shot HSE06 against r²SCAN+rVV10": {"on_each_member's_sign": {"agree": 2, "disagree": 0}, "on_each_pair's_order": {"agree": 1, "disagree": 0}, "mean_difference": 0.73, "mean_absolute_difference_as_percent_of_the_mean_size": 11.6, "mean_absolute_difference_in_changes_between_members_as_percent_of_their_mean_size": 0.0}, "HSE06 against r²SCAN+rVV10": {"on_each_member's_sign": {"agree": 2, "disagree": 0}, "on_each_pair's_order": {"agree": 1, "disagree": 0}, "mean_difference": 0.67, "mean_absolute_difference_as_percent_of_the_mean_size": 10.7, "mean_absolute_difference_in_changes_between_members_as_percent_of_their_mean_size": 10.7}}}, {"quantity": "the energy of the change from the bare film, against free NH3 and H2O at 0 K, in eV for each (O replaced by NH)", "methods_and_checks": ["Single points, in VASP unless another code is named, on r²SCAN+rVV10 structures that the learned potential PET-MAD searched, at 0 K with static nuclei. One-shot HSE06 is HSE06's energy and levels on r²SCAN+rVV10's orbitals, without self-consistency. It hasn't been checked against measurements. A search with twice the effort, from another seed, found a lower form, by over 0.02 J/m², in 3 of 34 films with an ending or moved ions that keep their phase. The largest gain was 0.09 J/m², or 8% of their mean surface energy. The records give the forms so found, but a film with no such start may have missed as much."], "members": [{"member": "n = 1", "r²SCAN+rVV10": 1.124, "r²SCAN": 1.161, "PBEsol": 1.087, "LDA": 1.064, "one-shot HSE06": 1.097, "HSE06": 1.102}, {"member": "n = 2", "r²SCAN+rVV10": 1.05, "r²SCAN": 1.089, "PBEsol": 0.939, "LDA": 0.914, "one-shot HSE06": 0.982, "HSE06": 0.984}], "agreement": {"margin": 0.03, "all methods": {"on_each_member's_sign": {"agree": 2, "disagree": 0}, "on_each_pair's_order": {"agree": 1, "disagree": 0}}, "r²SCAN against r²SCAN+rVV10": {"on_each_member's_sign": {"agree": 2, "disagree": 0}, "on_each_pair's_order": {"agree": 1, "disagree": 0}, "mean_difference": 0.038, "mean_absolute_difference_as_percent_of_the_mean_size": 3.5, "mean_absolute_difference_in_changes_between_members_as_percent_of_their_mean_size": 2.7}, "PBEsol against r²SCAN+rVV10": {"on_each_member's_sign": {"agree": 2, "disagree": 0}, "on_each_pair's_order": {"agree": 1, "disagree": 0}, "mean_difference": -0.074, "mean_absolute_difference_as_percent_of_the_mean_size": 6.8, "mean_absolute_difference_in_changes_between_members_as_percent_of_their_mean_size": 100.0}, "LDA against r²SCAN+rVV10": {"on_each_member's_sign": {"agree": 2, "disagree": 0}, "on_each_pair's_order": {"agree": 1, "disagree": 0}, "mean_difference": -0.098, "mean_absolute_difference_as_percent_of_the_mean_size": 9.0, "mean_absolute_difference_in_changes_between_members_as_percent_of_their_mean_size": 102.7}, "one-shot HSE06 against r²SCAN+rVV10": {"on_each_member's_sign": {"agree": 2, "disagree": 0}, "on_each_pair's_order": {"agree": 1, "disagree": 0}, "mean_difference": -0.0475, "mean_absolute_difference_as_percent_of_the_mean_size": 4.4, "mean_absolute_difference_in_changes_between_members_as_percent_of_their_mean_size": 55.4}, "HSE06 against r²SCAN+rVV10": {"on_each_member's_sign": {"agree": 2, "disagree": 0}, "on_each_pair's_order": {"agree": 1, "disagree": 0}, "mean_difference": -0.044, "mean_absolute_difference_as_percent_of_the_mean_size": 4.0, "mean_absolute_difference_in_changes_between_members_as_percent_of_their_mean_size": 59.5}}}, {"quantity": "the mean surface stress, in N/m", "methods_and_checks": ["Single points, in VASP unless another code is named, on r²SCAN+rVV10 structures that the learned potential PET-MAD searched, at 0 K with static nuclei. One-shot HSE06 is HSE06's energy and levels on r²SCAN+rVV10's orbitals, without self-consistency. It hasn't been checked against measurements. A search with twice the effort, from another seed, found a lower form, by over 0.02 J/m², in 3 of 34 films with an ending or moved ions that keep their phase. The largest gain was 0.09 J/m², or 8% of their mean surface energy. The records give the forms so found, but a film with no such start may have missed as much."], "members": [{"member": "n = 1", "r²SCAN+rVV10": 3.17}, {"member": "n = 2", "r²SCAN+rVV10": 0.29}]}]}